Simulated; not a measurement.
{"formula": "TiRuIrGa", "space_group": "F-43m", "property": "Seebeck coefficient against doping and temperature", "of": {"carriers": "electrons"}, "method": {"name": "Boltzmann equation at a constant relaxation time, on HSE06's bands with spin–orbit coupling, as our own script fitted them to its levels and r²SCAN's", "program": "The DFT code and BoltzTraP2 26.3.1", "known_error": "In our tests on five undoped semimetals at 300 K, it had the wrong sign in two, and missed the measured coefficients by 8 to 79 μV/K, while it gave another, Fe₂VAl, a false gap of about 1 eV. In later tests with the DFT code on ScAs and WSi₂, whose bands overlap by over 1 eV, it had the right signs, and missed their small coefficients by up to 7 μV/K. In our tests on 16 doped crystals with gaps under 1 eV in r²SCAN, it missed 66 measured coefficients by 20 μV/K in the median, and nine in ten by under 70."}, "notes": ["BoltzTraP2 interpolated the bands from 235 k-points that symmetry leaves distinct, and misses further points near the edges by about 2 meV.", "In an intermetallic compound of a transition metal, HSE06 can make the gap far too wide.", "The undoped values hang on the gap, and the coefficient above all on the assumption that electrons and holes have the same relaxation time. At 300 K they hold only for a perfect crystal, since a real one's defects can outnumber so few carriers. At 300 K the coefficient can be tens of μV/K off, since the sums count no state over 18 kT from the Fermi level.", "Each mass is that of one parabolic band with as many electrons and the same conductivity or Seebeck coefficient. Those are of the electrons alone, and count the undoped crystal's own among them.", "While one sign of carrier conducts, the coefficient depends on how the relaxation time changes with energy, and not on its length. The second set of values has scattering in proportion to the density of states, which in doped crystals missed measurements by more, nearly always falling short, and sometimes had the wrong sign.", "Doping only moves the Fermi level in the static crystal's bands, which is crude at 10²¹ per cm³. Phonon drag and polarons are left out, and whether the crystal can be so doped or so heated isn't calculated.", "The remaining notes are on the crystal's structure and ground state.", "The ground state's two gaps alone don't show whether spin–orbit coupling has inverted the bands.", "In an intermetallic compound, boride, carbide or silicide of a transition metal, the gap in r²SCAN can be too wide as well as too narrow."], "caution": "Some of these results are doubtful; see the notes after them.", "values": {"net_doping_per_cm3": [1e+18, 1e+19, 1e+20, 1e+21], "seebeck_coefficient_microvolt_per_K": {"300 K": [-683, -485, -288, -102], "600 K": [-145, -531, -355, -162], "900 K": [114, -82, -377, -202]}, "seebeck_coefficient_with_scattering_by_density_of_states_microvolt_per_K": {"300 K": [-647, -450, -256, -81], "600 K": [449, -139, -316, -127], "900 K": [301, 321, -68, -156]}, "conductivity_over_relaxation_time_1e18_per_ohm_m_s": {"300 K": [0.04, 0.4, 4.0, 38], "600 K": [0.094, 0.37, 3.5, 33], "900 K": [0.96, 0.86, 3.1, 28]}, "undoped_seebeck_coefficient_microvolt_per_K": {"300 K": 288, "600 K": 158, "900 K": 133}, "undoped_seebeck_coefficient_with_scattering_by_density_of_states_microvolt_per_K": {"300 K": 855, "600 K": 433, "900 K": 298}, "undoped_conductivity_over_relaxation_time_1e18_per_ohm_m_s": {"300 K": 0.00025, "600 K": 0.1, "900 K": 0.98}, "undoped_carriers_of_each_sign_per_cm3": {"300 K": 1800000000000000.0, "600 K": 8e+17, "900 K": 7.9e+18}, "fermi_level_above_the_conduction_band_bottom_eV": {"300 K": [-0.14, -0.08, -0.02, 0.07], "600 K": [-0.32, -0.22, -0.1, 0.05], "900 K": [-0.39, -0.35, -0.2, 0.0]}, "conductivity_mass_in_electron_masses": {"300 K": [0.7, 0.7, 0.71, 0.74], "600 K": [0.79, 0.79, 0.79, 0.85], "900 K": [0.93, 0.93, 0.93, 1.0]}, "seebeck_mass_in_electron_masses": {"300 K": [4.3, 4.3, 4.3, 3.7], "600 K": [3.7, 3.7, 3.7, 3.4], "900 K": [3.4, 3.4, 3.4, 3.2]}, "highest_power_factor_over_relaxation_time_1e10_W_per_m_K2_s": {"300 K": 47, "600 K": 87, "900 K": 110}, "doping_at_that_power_factor_per_cm3": {"300 K": 4e+20, "600 K": 9e+20, "900 K": 1e+21}, "seebeck_coefficient_at_that_power_factor_microvolt_per_K": {"300 K": -164, "600 K": -174, "900 K": -202}, "gap_of_these_bands_eV": 0.52}, "structure": {"cell": {"a": 6.073}, "sites": [["Ti", "4a", 0, 0, 0], ["Ru", "4c", 0.25, 0.25, 0.25], ["Ir", "4d", 0.75, 0.75, 0.75], ["Ga", "4b", 0.5, 0.5, 0.5]], "relaxed_in": "r²SCAN", "starting_structure": "a calculated one from the Open Quantum Materials Database"}, "ground_state": {"method": "r²SCAN", "program": "dft", "energy_above_hull_meV_per_atom": 0, "magnetic_order": "none"}, "notes_on_the_results": {"notes": ["The bands are r²SCAN's, corrected by a fit to HSE06's own levels at 55 k-points. Near the edges the fit misses a point that is left out of it by about 5 meV, on average.", "The bands have a gap of 0.52 eV, against a gap of 0.06 eV in r²SCAN with spin–orbit coupling.", "Within 0.3 eV of their bottom, the conduction bands have minima at X (3 valleys) and at X (3 valleys, 0.28 eV higher). Valleys with a barrier of under 15 meV between them count as one.", "The undoped crystal's own electrons and holes change the coefficient by 10 μV/K or more up to 10¹⁹ per cm³ at 600 K and up to 10²⁰ at 900 K, and the second set's often at heavier doping and lower temperature too. Those values, of which some even have their sign reversed, hang on the gap, and on giving electrons and holes the same relaxation time.", "The highest power factor is sought among the dopings of 10¹⁷ to 10²¹ per cm³ that give the coefficient the carriers' own sign, and leave the Fermi level within 0.5 eV of the gap. At 900 K it is still rising at one of those limits."]}, "run_times": {"this_property": ["r²SCAN+SOC single point with band energies, 7 runs (4 atoms, 1,024 k-points): from 12 s (bands at 7 k-points) to 30 s (bands at 105 k-points) on 4 vCPUs (AMD EPYC), summing to 2.3 min.", "Gaussian-process model of a hybrid's correction to the bands, 3 runs: 1 to 2 s each on 4 vCPUs (Intel Xeon), summing to 5 s.", "HSE06+SOC single point with band energies, 2 runs (4 atoms, 5×5×5 k-mesh, light settings): 32 s (bands at 20 k-points) and 34 s (bands at 25 k-points) on 16 vCPUs (AMD EPYC).", "BoltzTraP2, band interpolation and Boltzmann transport (4 atoms, 14 bands, 235 irreducible k-points): 25 s on 4 vCPUs (AMD EPYC).", "BoltzTraP2, band interpolation and search for valleys (4 atoms, 14 bands, 235 irreducible k-points): 29 s on 4 vCPUs (AMD EPYC).", "Together these used 31 vCPU-minutes."]}}